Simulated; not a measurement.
{"formula": "ErPtIn", "space_group": "P-62m", "property": "electric field gradients and quadrupole couplings", "method": {"name": "r²SCAN", "program": "our DFT code", "known_error": "These runs use's own PAW data, which differ from the ground state's."}, "notes": ["The gradients are for atoms at rest. Vzz is the tensor's principal value of largest size. A coupling is the size of eQVzz/h, for the isotope's tabulated quadrupole moment Q (Stone, IAEA, INDC(NDS)-0833, 2021). A site's number counts its element's sites in the structure's order.", "Spin–orbit coupling is left out, which can move the gradients at and beside Pt and In. In our tests it moved some heavy elements' by next to nothing, and Bi's in Bi₂Se₃ by over half.", "In our tests on five metals of lanthanides with 4f in the core, each relaxed in both codes, our DFT code's and VASP's gradients at atoms other than the lanthanide and Pt differed by up to a quarter, and small ones and their asymmetries by more.", "Any hyperfine field from the 4f moments of Er is left out.", "The remaining notes are on the crystal's structure and ground state.", "Er is calculated as trivalent, with its 4f electrons held in the core, so their moment and levels are left out. Its PAW file is pslibrary's, regenerated with an added f projector that was set by agreement with VASP.", "The ground state's values with spin–orbit coupling are our DFT code's without it, plus the changes that VASP finds in r²SCAN, since our DFT code can't add it with our PAW files that hold 4f electrons in the core."], "caution": "Some of these results are doubtful; see the notes after them.", "structure": {"cell": {"a": 7.597, "c": 3.804}, "sites": [["Er", "3f", 0.4054, 0, 0], ["Pt", "1a", 0, 0, 0], ["Pt", "2d", "1/3", "2/3", 0.5], ["In", "3g", 0.7382, 0, 0.5]], "relaxed_in": "r²SCAN", "starting_structure": "a measured one from the Crystallography Open Database"}, "values": {"sites": {"Er": {"Vzz_1e21_V_per_m2": null}, "Pt1": {"Vzz_1e21_V_per_m2": 14.9, "asymmetry": 0.0, "Vzz_axis": "along c"}, "Pt2": {"Vzz_1e21_V_per_m2": 37.8, "asymmetry": 0.0, "Vzz_axis": "along c"}, "In": {"Vzz_1e21_V_per_m2": 4.31, "asymmetry": 0.76, "isotope": "115In", "quadrupole_coupling_size_MHz": 80.4, "highest_NQR_line_MHz": 12.8}}}, "ground_state": {"method": "r²SCAN", "program": "our DFT code", "energy_above_hull_meV_per_atom": 0, "magnetic_order_without_4f_moments": "none"}, "notes_on_the_results": {"notes": ["In 10²¹ V/m², Vzz comes out as +7.29 (asymmetry 0.00) at Er. That isn't given as a value, since the 4f electrons are frozen as a round shell, which leaves out their own gradient.", "By Löwdin's projections in our DFT code, Pt1's d orbitals hold 9.05 electrons, and dxy + dx²−y² − (dxz + dyz)/2 − dz² is +0.02, with z along the axis of Vzz; Pt2's d orbitals hold 9.02 electrons, and dxy + dx²−y² − (dxz + dyz)/2 − dz² is −0.02, with z along the axis of Vzz. These counts move charge from anions to cations, so they compare only between sites with like neighbours, and to about 0.03 electron. A positive imbalance makes Vzz more positive, but uneven p orbitals, which aren't counted, often outweigh it.", "The gradient at Pt1 and Pt2 is what is left of large parts that cancel.", "At In, a coarser mesh of k-points may change the gradient by up to a quarter, or by 0.04 × 10²¹ V/m² where it is small.", "We haven't compared a gradient at Pt1 and Pt2 with measurement, so the known error doesn't cover it.", "The remaining notes are on the crystal's structure and ground state.", "Learned potentials relaxed some other structures of this formula and put them higher, and DFT didn't calculate them, so one may still be lower."]}, "run_times": {"this_property": ["Our DFT code, r²SCAN single point with electric field gradients (9 atoms, 2,662 k-points): 3.2 min on 4 vCPUs (Intel Xeon).", "Our DFT code, r²SCAN single point with electric field gradients on a coarser k-mesh as a check (9 atoms, 1,377 k-points): 90 s on 4 vCPUs (Intel Xeon).", "Our DFT code, r²SCAN single point (9 atoms, 637 k-points): 37 s on 4 vCPUs (AMD EPYC).", "Together these used 21 vCPU-minutes."]}}